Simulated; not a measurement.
{"formula": "Ca3(BO3)2", "space_group": "R-3c", "property": "Raman spectrum", "method": {"name": "harmonic modes at Γ, from force constants, Born charges and Raman tensors by perturbation theory in r²SCAN, with Placzek's formula for a powder's areas at 532 nm and 300 K, off resonance", "program": "The DFT code, with our own scripts for the modes, their symmetries and their areas", "known_error": "In our tests on 40 insulators, half of 110 measured Raman lines were met within 1.4%, and nine in ten within 7%; the line of largest area was the one that is measured strongest in 8 of 10 crystals (whose spectra we took from memory), and no efficiency was set against a measured one."}, "notes": ["Strongest means of largest area. Widths aren't calculated, and a narrow line may stand taller.", "Only a few kinds of bond are examined in naming a mode's motion, so it may also stretch others.", "The remaining notes are on the crystal's structure and ground state.", "The gap in r²SCAN is typically 20 to 30% too narrow, by our tests."], "caution": "The crystal's structure or ground state is in some doubt; see the notes after the results.", "structure": {"cell": {"a": 8.624, "c": 11.773}, "sites": [["Ca", "18e", 0.3586, 0, 0.25], ["B", "12c", 0, 0, 0.1174], ["O", "36f", 0.0129, 0.1663, 0.385]], "relaxed_in": "r²SCAN", "starting_structure": "a measured one from the Crystallography Open Database"}, "values": {"lines_allowed_by_symmetry": 16, "strongest_line_cm-1": 933, "strongest_line_percent_of_area": 26, "strongest_line_efficiency_1e-9_per_cm_per_sr": 21, "total_efficiency_1e-9_per_cm_per_sr": 78, "lines": [{"frequency_cm-1": 78, "symmetry": "Eg", "area_percent_of_strongest": 46, "kinetic_energy_and_motion": "Ca 64%, O 34%"}, {"frequency_cm-1": 163, "symmetry": "Eg", "area_percent_of_strongest": 29, "kinetic_energy_and_motion": "O 85%"}, {"frequency_cm-1": 195, "symmetry": "A1g", "area_percent_of_strongest": 8, "kinetic_energy_and_motion": "Ca 89%"}, {"frequency_cm-1": 216, "symmetry": "Eg", "area_percent_of_strongest": 56, "kinetic_energy_and_motion": "O 56%, Ca 40%"}, {"frequency_cm-1": 251, "symmetry": "Eg", "area_percent_of_strongest": 26, "kinetic_energy_and_motion": "Ca 59%, O 37%"}, {"frequency_cm-1": 268, "symmetry": "A1g", "area_percent_of_strongest": 1, "kinetic_energy_and_motion": "O 86%; shifts BO₃ groups"}, {"frequency_cm-1": 277, "symmetry": "Eg", "area_percent_of_strongest": 15, "kinetic_energy_and_motion": "Ca 86%"}, {"frequency_cm-1": 317, "symmetry": "A1g", "area_percent_of_strongest": 3, "kinetic_energy_and_motion": "O 83%; turns BO₃ groups"}, {"frequency_cm-1": 320, "symmetry": "Eg", "area_percent_of_strongest": 24, "kinetic_energy_and_motion": "O 59%, Ca 34%"}, {"frequency_cm-1": 343, "symmetry": "Eg", "area_percent_of_strongest": 38, "kinetic_energy_and_motion": "O 82%"}, {"frequency_cm-1": 605, "symmetry": "Eg", "area_percent_of_strongest": 16, "kinetic_energy_and_motion": "O 92%; bends BO₃ groups"}, {"frequency_cm-1": 607, "symmetry": "Eg", "area_percent_of_strongest": 6, "kinetic_energy_and_motion": "O 93%; bends BO₃ groups"}, {"frequency_cm-1": 779, "symmetry": "A1g", "area_percent_of_strongest": "<1", "kinetic_energy_and_motion": "B 79%, O 21%; bends BO₃ groups"}, {"frequency_cm-1": 933, "symmetry": "A1g", "area_percent_of_strongest": 100, "kinetic_energy_and_motion": "O 100%; stretches B–O symmetrically"}, {"frequency_cm-1": 1234, "symmetry": "Eg", "area_percent_of_strongest": 4, "kinetic_energy_and_motion": "B 74%, O 26%; stretches B–O antisymmetrically"}, {"frequency_cm-1": 1275, "symmetry": "Eg", "area_percent_of_strongest": 6, "kinetic_energy_and_motion": "B 73%, O 26%; stretches B–O antisymmetrically"}], "optical_modes_by_where_symmetry_allows_them": {"Raman": "5A1g + 11Eg", "infrared": "5A2u + 10Eu", "neither Raman nor infrared": "5A1u + 6A2g"}, "mean_electronic_permittivity": 3.01}, "ground_state": {"method": "r²SCAN", "program": "dft", "energy_above_hull_meV_per_atom": 0, "magnetic_order": "none"}, "notes_on_the_results": {"notes": ["In the vibration at 933 cm⁻¹, with the largest move of an atom taken as 0.1 Å, the first-order changes of length include +0.10 Å for B–O (1.38 Å long) and −0.08 to 0.00 Å for Ca–O (2.34 to 2.72 Å long, and changing most at 2.34).", "A separate calculation of its harmonic spectrum, by frozen waves, found no imaginary mode at its own wavevectors.", "The remaining notes are on the crystal's structure and ground state.", "Learned potentials relaxed some other structures of this formula and put them higher, and DFT didn't calculate them, so one may still be lower."]}, "run_times": {"this_property": ["r²SCAN DFPT Γ-point phonons, permittivity and Born charges with their ground state (22 atoms, 50 k-points, further k-points of its own for the field's response): 35 s on 16 vCPUs (AMD EPYC).", "r²SCAN DFPT Raman tensors and χ⁽²⁾ with their ground state (22 atoms, 3×3×3 k-mesh, 4×4×4 k-mesh for the density and further k-points of its own for the field's response): 27 s on 16 vCPUs (AMD EPYC).", "Together these used 17 vCPU-minutes."]}}